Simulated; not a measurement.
{"formula": "ScVO4", "space_group": "P2_1/c", "property": "lattice thermal conductivity", "of": {"temperature_K": 300}, "method": {"name": "harmonic phonons by finite displacements in r²SCAN", "program": "Our DFT code for the forces and phonopy 4.13 for the interpolation, with our own scripts for the force constants and sums", "known_error": "In our tests of r²SCAN, 11 of 136 crystals with a measured structure had an imaginary mode, and in 7 crystals whose lowest mode was at 20i to 73i cm⁻¹, VASP's lay within 9 cm⁻¹ of it."}, "notes": ["The remaining notes are on the crystal's structure and ground state.", "The gap in r²SCAN is typically 20 to 30% too narrow, by our tests."], "structure": {"cell": {"a": 5.491, "b": 4.691, "c": 5.445, "beta": 113.04}, "sites": [["Sc", "2a", 0, 0, 0], ["V", "2d", 0.5, 0, 0.5], ["O", "4e", 0.1785, 0.1695, 0.3805], ["O", "4e", 0.3731, 0.7085, 0.6845]], "relaxed_in": "r²SCAN", "starting_structure": "a calculated one from the Alexandria database"}, "values": {"conductivity_W_per_m_K": null}, "ground_state": {"method": "r²SCAN", "program": "our DFT code", "energy_above_hull_meV_per_atom": 136, "magnetic_order": "none"}, "notes_on_the_results": {"notes": ["No conductivity was calculated, since the Boltzmann equation needs every phonon to be real.", "There are imaginary modes at 6 of the 8 wavevectors that were calculated. The lowest calculated mode is 346i cm⁻¹ at Γ. It has 61% of its kinetic energy on V and 37% on O, and moves the atoms mostly along c. V moves furthest. So the crystal would distort at 0 K.", "The remaining notes are on the crystal's structure and ground state.", "The crystal lies 136 meV per atom above another structure of this formula, a measured one (COD 4501809) in space group I4_1/amd."]}, "run_times": {"this_property": ["Our DFT code, r²SCAN single point, 25 runs (12 atoms, 192 k-points): 25 to 44 s each on 4 vCPUs (Intel Xeon), summing to 14 min.", "Our DFT code, r²SCAN single point, 67 runs (24 atoms, 96 k-points): 13 to 33 s each on 16 vCPUs, summing to 24 min.", "Our DFT code, r²SCAN DFPT permittivity and Born charges with their ground state (12 atoms, 180 k-points, further k-points of its own for the field's response): 18 s on 16 vCPUs (Intel Xeon).", "phonopy, phonon spectrum and thermal properties from given force constants (12 atoms): 4 s on 4 vCPUs (AMD EPYC).", "phonopy, phonon density of states from given force constants (12 atoms): 2 s on 4 vCPUs (AMD EPYC).", "Together these used 7.5 vCPU-hours."]}}